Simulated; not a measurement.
{"formula": "CeAgCl6", "space_group": "C2/m", "property": "band gap", "method": {"name": "HSE06, without phonons or spin–orbit coupling", "program": "dft", "known_error": "We have no test on such magnets, and in our tests on 44 magnetic insulators of 3d metals HSE06 missed the measured gap by 0.7 eV on average."}, "notes": ["Whether the gap is direct is judged in the zone of the magnetic cell, which is twice as large as the crystal's primitive cell and folds its bands.", "The remaining notes are on the crystal's structure and ground state.", "r²SCAN+rVV10 can choose the wrong magnetic order, or give one to a crystal that really has none."], "structure": {"cell": {"a": 6.373, "b": 10.706, "c": 6.779, "beta": 100.76}, "sites": [["Ag", "2a", 0, 0, 0], ["Ce", "2c", 0, 0, 0.5], ["Cl", "4i", 0.3534, 0, 0.7481], ["Cl", "8j", 0.1379, 0.1624, 0.2497]], "relaxed_in": "r²SCAN+rVV10", "starting_structure": "a calculated one from the Alexandria database"}, "values": {"band_gap_eV": 1.41, "gap_type": "indirect", "least_direct_gap_eV": 1.59, "sizes_of_the_largest_moments_within_atomic_spheres_μB": {"Ag": 0.4, "Cl": 0.13}}, "ground_state": {"method": "r²SCAN+rVV10", "program": "dft", "energy_above_hull_meV_per_atom": 85, "band_gap_eV": 0.45, "magnetic_order": "antiferromagnetic"}, "run_times": {"this_property": ["HSE06 single point with band energies (16 atoms, 24 k-points, bands at 3 k-points, spin-polarised): 10 min on 16 vCPUs (Intel Xeon)."]}}